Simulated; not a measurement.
{"formula": "BaLaCuO2(BO3)", "space_group": "P4bm", "property": "a calculation that gave no result", "of": {"calculation": "a switching path"}, "method": {"name": "a switching path, for the crystal as relaxed in r²SCAN", "program": "The DFT code for the ground state"}, "notes": ["The remaining notes are on the crystal's structure and ground state.", "r²SCAN can choose the wrong magnetic order, or give one to a crystal that really has none."], "caution": "The crystal's structure or ground state is in some doubt; see the notes after the results.", "structure": {"cell": {"a": 5.564, "c": 7.543}, "sites": [["Ba", "2a", 0, 0, 0], ["La", "2a", 0, 0, 0.4951], ["Cu", "2b", 0.5, 0, 0.2656], ["B", "2b", 0.5, 0, 0.7666], ["O", "2b", 0.5, 0, 0.9502], ["O", "4c", 0.1541, 0.6541, 0.6791], ["O", "4c", 0.2519, 0.7519, 0.284]], "relaxed_in": "r²SCAN", "starting_structure": "a measured one from the Crystallography Open Database"}, "ground_state": {"method": "r²SCAN", "program": "dft", "energy_above_hull_meV_per_atom": 0, "magnetic_order": "antiferromagnetic"}, "notes_on_the_results": {"notes": ["The polarisation would be the change from a reference, a non-polar structure halfway to the reversed crystal, and each one that DFT was given couldn't be relaxed, or changed too far as it relaxed. The search found only far references, which take a large shear, or a shift of over 1.2 Å for some atom or 0.56 Å as a root mean square. A real crystal may well not switch by so long a route.", "The remaining notes are on the crystal's structure and ground state.", "Without a U, the gap in r²SCAN of a compound with moments on an open d shell can be several times too narrow."]}, "run_times": {"this_calculation": ["The learned potential PET-OMat, screening of polarisation-switching paths (18 atoms, 2 paths): 17 s on 4 vCPUs (Intel Xeon).", "r²SCAN relaxation, 6 runs (18 atoms, spin-polarised): from 15 s (96 k-points, 2 steps) to 2.7 min (72 k-points, 25 steps) on 16 vCPUs (AMD EPYC), summing to 8.4 min.", "r²SCAN single point (18 atoms, 180 k-points, spin-polarised): 21 s on 16 vCPUs (AMD EPYC).", "Together these used 2.3 vCPU-hours."]}}